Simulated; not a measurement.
{"film": "amorphous In–Ga–Zn oxide (In:Ga:Zn = 3:1:1)", "defect": "an oxygen vacancy", "method": "Plane-wave PAW DFT in VASP 6.6.1, with the potentials In_d, Ga_d_GW, Zn, O and H, at 450 eV, in a periodic amorphous cell of about 72 metal atoms, made self-consistent at the one k-point (¼, ¼, ¼). Each run begins with a rough one in PBEsol, which in a charged cell gives a BRMIX warning, as it starts from neutral atoms. Every run is a single point at a structure that r²SCAN relaxed in our DFT code, in a cell that a learned potential had quenched. A defect's structure is a minimum from a search about one site. It needn't be the lowest there, nor its charge the stable one. The cell has one defect for about 100 O, and a uniform background cancels any charge. Its O are matched to the perfect film's by the least movement, which also names any vacant site, and a distance from the defect is from the nearest of that site and its H. r²SCAN and LAK are meta-GGAs, and HSE06 is a screened hybrid. A hyperfine coupling, as ESR or ENDOR sees it, is between the cell's one unpaired electron and a nucleus, with the atoms at rest, scalar relativity and no spin–orbit coupling. It has an isotropic (Fermi contact) part and a dipolar one, and its principal values include both. The core's polarisation is included for O, and left out for the metals. The nuclear g-factors are 5.586 for ¹H, −0.758 for ¹⁷O, 1.231 for ¹¹⁵In, 1.344 for ⁶⁹Ga and 0.350 for ⁶⁷Zn, from PySCF's table. An atom's spin is that within its own sphere, so the atoms' spins add up to less than one, and H's small sphere holds only about 37% of a neutral H atom's. The spread is the share of the atoms over which the spin lies, by the participation ratio of their spins' sizes. The pattern's standard deviation is that in field of all the ESR lines together, resolved splittings included, from the couplings of all the cell's In, Ga and H, taken as those isotopes, over all directions, at a g of 2 and in a much greater field. It isn't one line's width, and where one nucleus gives most of it, ESR may see separate lines. In, Ga and Zn count as bonded to O within 2.65, 2.35 and 2.5 Å, and to H within 2.45, 2.2 and 2.25, and H to O within 1.3.", "film's_making": "The film is modelled by 8 cubic, periodic and stoichiometric cells of 168 atoms, with no surface and no hydrogen of their own. A learned potential cooled each from a melt, at 10 K/ps from 1,900 to 700 K, at no pressure. r²SCAN relaxed the cells to zero pressure, though a cube keeps a shear stress of about 1 GPa, and aged them: it put a vacancy (neutral, and +2) or a proton at each O, or a hydride beside each metal atom, relaxed, undid that and relaxed again, and kept any form that was over 0.04 eV lower with no O–O or metal–metal bond. A wider search can still find lower ones. A sputtered or ALD film isn't made so, and its structure may differ.", "known_errors": "Such a form is almost never the stable one, and many sites have none. Of about 2,100, 99% lay over the mean of the two neighbouring charges in HSE06, and a neutral H atom by 1.7 to 3.2 eV. In eight small radicals in r²SCAN, each element's largest principal values were on average within 3% of those of PySCF with all electrons. In another, whose spin lies in a p orbital of O, r²SCAN's isotropic part there was 50% too large, and HSE06's 4%. At a Zn with spin in its d shell, the core's term that is left out can exceed the isotropic coupling. In six defects' cells in r²SCAN, four k-points moved the largest isotropic coupling by at most 3%, though in three the gap closed, so a larger cell, which wasn't tried, might not hold the electron so. LAK's and HSE06's values are at r²SCAN's structure, and would differ at their own. No second code has repeated a film.", "lab_check": "Against the largest principal values at ten nuclei, of interstitial Zn in ZnSe, H in CaF₂, muonium in MgO and the radicals ZnH, GaO and InO, HSE06's median miss was 5%, with eight within 30%, which passes our bars of 15% and three quarters. r²SCAN's was 5%, and LAK's 6%. But the only Ga and In among them, in GaO and InO, were 46 and 68% too small in HSE06, 30 and 44% in r²SCAN, and 10 and 12% in LAK. We found no measured coupling of a vacancy, or in a film.", "series": "Hyperfine couplings: oxygen vacancies in amorphous In–Ga–Zn oxide (In:Ga:Zn = 3:1:1)", "cell": {"name": "cell 4, site 114", "atoms_with_no_defect": "In42 Ga14 Zn14 O98", "side_Å": 13.01, "film's_density_g/cm³": 6.27}, "charge": "+1", "metals_about_the_vacant_site_in_the_perfect_film": "In2Zn", "atoms_within_4_Å_of_the_defect_or_described_below,_by_their_numbers_in_this_cell,_xyz_in_Å": "the vacant site: 0.00 0.00 0.00; In 5: 1.18 -0.42 -0.86; O 81: -1.08 0.40 1.53; In 25: -2.16 1.26 -0.05; Zn 66: -0.83 -1.26 2.28; O 130: 1.34 0.57 -2.66; O 70: -1.55 1.78 -1.93; O 129: -1.63 -2.43 -0.88; O 88: 1.47 -2.55 -0.94; Ga 46: -0.14 -3.22 -0.25; O 126: 3.26 -0.45 -0.48; O 72: -0.40 -3.02 1.59; O 120: 2.67 0.88 2.04; O 83: 1.08 3.36 -0.04; In 18: 1.50 2.56 -1.93; O 71: 0.92 -1.19 3.24; In 28: -0.92 1.86 3.00; O 156: -2.02 2.85 1.32; Zn 58: -1.77 -1.88 -2.71; O 109: -3.90 0.16 -0.16; In 36: 3.01 0.61 -4.13; In 38: 3.42 -2.49 0.16", "electrons": "one more than O²⁻, OH⁻, H⁻ and H₂ need", "energy_over_the_mean_of_the_two_neighbouring_charges'_forms_in_HSE06_in_dft,_which_is_positive_if_this_form_is_never_the_stable_one_eV": 0.8, "spin's_spread": {"r²SCAN": 0.027, "LAK": 0.027, "HSE06": 0.022}, "atom_with_the_most_spin_in_its_sphere": {"r²SCAN": "In 5", "LAK": "In 5", "HSE06": "In 5"}, "nuclei,_which_are_any_H_and_the_atoms_with_the_most_spin_or_contact_density": [{"nucleus": "¹¹⁵In of atom 5", "neighbours": "O at 2.07, 2.12 and 2.15 Å; nearest metal Ga at 3.15 Å", "from_the_defect_Å": 1.52, "in_the_perfect_film": "O at 2.06, 2.06, 2.11, 2.16 and 2.17 Å; nearest metal Ga at 3.13 Å", "moved_from_there_Å": 0.67, "spin_in_s,_p_and_d": {"r²SCAN": "0.200 0.105 -0.007", "LAK": "0.211 0.108 -0.012", "HSE06": "0.232 0.100 -0.002"}, "isotropic_coupling_MHz": {"r²SCAN": 6395, "LAK": 6808, "HSE06": 6645}, "principal_values_MHz": {"r²SCAN": [6293, 6298, 6595], "LAK": [6697, 6703, 7024], "HSE06": [6536, 6545, 6853]}}, {"nucleus": "¹⁷O of atom 130", "neighbours_(and_how_many_O_each_metal_has)": "In at 2.07 Å (3 O), Zn at 2.09 Å (4 O), In at 2.12 Å (5 O), In at 2.23 Å (6 O)", "from_the_defect_Å": 3.03, "in_the_perfect_film": "Zn at 2.01 Å (5 O), In at 2.06 Å (5 O), In at 2.09 Å (5 O), In at 2.15 Å (6 O)", "moved_from_there_Å": 0.22, "spin_in_s,_p_and_d": {"r²SCAN": "0.006 0.073 0.000", "LAK": "0.006 0.075 0.000", "HSE06": "0.007 0.073 0.000"}, "isotropic_coupling_MHz": {"r²SCAN": -55.8, "LAK": -57.3, "HSE06": -61.0}, "principal_values_MHz": {"r²SCAN": [-41.3, -41.6, -84.4], "LAK": [-43.5, -43.9, -84.5], "HSE06": [-45.7, -46.4, -90.8]}}, {"nucleus": "¹⁷O of atom 88", "neighbours_(and_how_many_O_each_metal_has)": "Ga at 1.88 Å (4 O), In at 2.15 Å (3 O), In at 2.24 Å (5 O), In at 2.52 Å (6 O)", "from_the_defect_Å": 3.09, "in_the_perfect_film": "Ga at 1.87 Å (4 O), In at 2.13 Å (5 O), In at 2.16 Å (5 O)", "moved_from_there_Å": 0.47, "spin_in_s,_p_and_d": {"r²SCAN": "0.005 0.055 0.000", "LAK": "0.005 0.058 0.000", "HSE06": "0.006 0.057 0.000"}, "isotropic_coupling_MHz": {"r²SCAN": -47.5, "LAK": -47.6, "HSE06": -50.7}, "principal_values_MHz": {"r²SCAN": [-36.3, -36.4, -69.6], "LAK": [-36.8, -37.0, -69.1], "HSE06": [-38.9, -39.1, -74.2]}}, {"nucleus": "¹¹⁵In of atom 36", "neighbours": "O at 2.15, 2.18, 2.18, 2.20, 2.23 and 2.41 Å; nearest metal Zn at 3.11 Å", "from_the_defect_Å": 5.15, "in_the_perfect_film": "O at 2.13, 2.15, 2.18, 2.19, 2.21 and 2.61 Å; nearest metal Zn at 3.28 Å", "moved_from_there_Å": 0.13, "spin_in_s,_p_and_d": {"r²SCAN": "0.003 0.002 0.001", "LAK": "0.003 0.002 0.001", "HSE06": "0.003 0.002 0.001"}, "isotropic_coupling_MHz": {"r²SCAN": 92.6, "LAK": 75.5, "HSE06": 83.6}, "principal_values_MHz": {"r²SCAN": [89.2, 89.5, 99.2], "LAK": [71.9, 72.3, 82.2], "HSE06": [79.8, 80.3, 90.6]}}, {"nucleus": "¹¹⁵In of atom 28", "neighbours": "O at 2.07, 2.07, 2.08, 2.24 and 2.37 Å; nearest metal Zn at 3.10 Å", "from_the_defect_Å": 3.65, "in_the_perfect_film": "O at 2.06, 2.07, 2.12, 2.21 and 2.35 Å; nearest metal Zn at 3.06 Å", "moved_from_there_Å": 0.21, "spin_in_s,_p_and_d": {"r²SCAN": "0.003 0.002 0.000", "LAK": "0.003 0.002 0.000", "HSE06": "0.003 0.002 0.000"}, "isotropic_coupling_MHz": {"r²SCAN": 86.9, "LAK": 72.8, "HSE06": 77.8}, "principal_values_MHz": {"r²SCAN": [84.5, 84.8, 91.4], "LAK": [70.1, 70.5, 77.7], "HSE06": [75.5, 75.9, 82.0]}}, {"nucleus": "¹¹⁵In of atom 38", "neighbours": "O at 2.06, 2.07, 2.13, 2.14 and 2.24 Å; nearest metal In at 3.18 Å", "from_the_defect_Å": 4.23, "in_the_perfect_film": "O at 2.07, 2.08, 2.13, 2.15 and 2.15 Å; nearest metal In at 3.16 Å", "moved_from_there_Å": 0.15, "spin_in_s,_p_and_d": {"r²SCAN": "0.001 -0.001 0.000", "LAK": "0.001 -0.001 0.000", "HSE06": "0.001 0.000 0.000"}, "isotropic_coupling_MHz": {"r²SCAN": 36.2, "LAK": 20.9, "HSE06": 37.0}, "principal_values_MHz": {"r²SCAN": [35.7, 35.9, 36.9], "LAK": [20.5, 20.6, 21.7], "HSE06": [36.4, 36.6, 38.0]}}], "ESR_pattern's_standard_deviation_mT": {"whole": {"r²SCAN": 656.6, "LAK": 698.8, "HSE06": 682.1}, "without_the_nucleus_that_adds_most": {"r²SCAN": 15.2, "LAK": 12.5, "HSE06": 13.6}}, "run_times": ["r²SCAN single point with spin, and hyperfine couplings, in VASP (167 atoms): 3,093 s on 16 vCPUs (AMD EPYC).", "LAK single point with spin, and hyperfine couplings, in VASP (167 atoms): 2,325 s on 16 vCPUs (AMD EPYC).", "HSE06 single point with spin, and hyperfine couplings, in VASP (167 atoms): 3,762 s on 32 vCPUs (Intel Xeon)."]}